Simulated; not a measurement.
{"formula": "PdAuBi4", "space_group": "I4/mcm", "property": "relaxed structure and formation energy", "method": {"name": "r²SCAN+rVV10", "program": "dft"}, "notes": ["A learned potential took the relaxation's first steps, and DFT finished it. No distortion of lower symmetry was looked for, except any that an order of spins or orbitals brings, so the crystal may be unstable against one.", "The hull is built from a list of measured and predicted phases of these elements, in the same method. Most of those were relaxed by a learned potential and then loosely by DFT, which in a few left the potential's cell as it was.", "In our tests the cohesive energies of 22 transition metals missed by 0.4 eV per atom on average, and a compound carries its elements' errors in proportion.", "Without spin–orbit coupling, which lowers free atoms of Tl, Pb, Bi and Po, the cohesive energy is too high.", "The states at the Fermi level are averaged over about 0.1 eV.", "The formation energy is relative to fcc Pd (ferromagnetic in r²SCAN+rVV10, unlike the real metal; the moments lower that metal by about 10 meV per Pd atom), fcc Au and rhombohedral Bi."], "values": {"formation_energy_eV_per_atom": -0.037, "energy_above_hull_meV_per_atom": 82, "cohesive_energy_eV_per_atom": 3.11, "band_gap_eV": 0.0, "states_at_fermi_level_per_eV_per_atom": 0.44, "unenhanced_sommerfeld_coefficient_mJ_per_K2_per_mol_of_atoms": 1.04, "density_g_per_cm3": 12.4, "volume_Å3_per_atom": 25.44, "magnetic_order": "none", "formation_energy_with_spin_orbit_eV_per_atom": 0.009, "band_gap_with_spin_orbit_eV": 0.0, "states_at_fermi_level_with_spin_orbit_per_eV_per_atom": 0.39, "dimensions_of_bonding": 3, "is_polar": false, "nearest_neighbours_Å": {"Pd–Bi": 3.01, "Au–Bi": 3.08}, "neighbours": {"Pd": "8 Bi at 3.01 Å and 2 Au at 3.16 Å", "Au": "8 Bi at 3.08 Å and 2 Pd at 3.16 Å", "Bi": "2 Pd at 3.01 Å, 2 Au at 3.08 Å and 3 Bi (1 at 3.21, 1 at 3.30 and 1 at 3.47 Å)"}, "lowest_mixture_of_other_formulas": [{"formula": "PdAuBi2", "space_group": "P-3m1", "share_of_atoms": 0.667, "formation_energy_eV_per_atom": -0.178, "structure_is_from": "OQMD"}, {"formula": "Bi", "share_of_atoms": 0.333}], "energy_above_that_mixture_meV_per_atom": 82}, "structure": {"cell": {"a": 6.95, "c": 12.638}, "sites": [["Pd", "4a", 0, 0, 0.25], ["Au", "4c", 0, 0, 0], ["Bi", "16l", 0.1633, 0.6633, 0.1304]], "relaxed_in": "r²SCAN+rVV10", "before_relaxation": {"source": "a calculated one from the Alexandria database", "space_group": "I4/mcm", "cell": {"a": 7.055, "c": 12.739}, "sites": [["Pd", "4a", 0, 0, 0.25], ["Au", "4c", 0, 0, 0], ["Bi", "16l", 0.1638, 0.6638, 0.1322]]}}, "notes_on_the_results": {"notes": ["The values with spin–orbit coupling rest on a further run, with no atom moved. All the others leave it out. In our tests on four compounds of Pb, formation energies lay 0.12 eV per atom below measured enthalpies on average without the coupling, and 0.03 below with it. The coupling's change in the states at the Fermi level is only rough, above all near a band's edge, since its tetrahedra aren't corrected for the bands' curvature.", "Another structure of this formula, one from Alexandria in space group P2_1/c, lies 64 meV per atom below the crystal. That structure has a formation energy of −0.101 eV per atom and 26.5 Å³ per atom, and is listed with 12 atoms in its primitive cell. On its own mesh of k-points, that structure's gap is zero in r²SCAN+rVV10.", "No lower state came from starting with parallel spins."], "on_the_method": {"known_error": "On compounds with a large volume per atom in our tests, it missed measured formation enthalpies by 0.06 eV per atom and volumes by 1.7% on average. Its competing phases and elements may have used any of our builds. Put on one zero, their energies agreed within 0.13 meV per atom in nine of ten, but about one magnetic run in fifty ended in another state."}}, "run_times": {"relaxation_and_ground_state": ["The learned potential PET-MAD, first guess at the structure, which DFT may not use (12 atoms): 13 s on 4 vCPUs (AMD EPYC).", "r²SCAN+rVV10 single point, 5 runs (12 atoms): from 11 s (32 k-points, spin-polarised) to 21 s (288 k-points) on 4 vCPUs (Intel Xeon), summing to 81 s.", "r²SCAN+rVV10 relaxation, 2 runs (12 atoms): 15 s (147 k-points, 6 steps) and 19 s (288 k-points, 5 steps) on 16 vCPUs (Intel Xeon).", "r²SCAN+rVV10 single point with band energies (12 atoms, 144 k-points, bands at 90 k-points): 12 s on 16 vCPUs (Intel Xeon).", "r²SCAN+rVV10 single point with density of states (12 atoms, 75 k-points, 600-point k-mesh for the density of states): 13 s on 16 vCPUs (Intel Xeon).", "r²SCAN+rVV10+SOC single point with density of states (12 atoms, 75 k-points, 600-point k-mesh for the density of states): 30 s on 16 vCPUs (Intel Xeon).", "Together these used 30 vCPU-minutes."]}}